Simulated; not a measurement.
{"what": "One He atom of 15 eV hits bare W(100), along the normal, as an ion from a plasma would", "aimed_at": "point 4 of an evenly scattered sequence", "series": "Other records change one of the energy, the projectile, the angle, the aim and the surface.", "method": "Born–Oppenheimer dynamics on r²SCAN forces from plane-wave PAW DFT in VASP, at a cutoff of 400 eV, with the PAW files W_sv_GW and He_GW, one k-point off Γ, Gaussian smearing of 0.2 eV and no dipole correction. Our script moved the atoms by velocity Verlet, with a varying time step. The slab was relaxed in r²SCAN, to forces of 0.04 eV/Å, and starts at rest, with no thermal or zero-point motion. The He arrives as a neutral atom with 15 eV far from the surface, and stands for an ion that has been neutralised on its way in. The atoms at the slab's back are on weak springs, with friction and a mass of at least 16 daltons, so that they take up the shock as a deep solid would. Atoms over 3.6 Å to the side of the first contact have a weaker friction, which takes up what would have spread sideways, unless the projectile has touched them or they're off their sites. Spin-polarised states are tried as atoms come loose, but only for H and for those with two or more unpaired electrons when free, and not always for fast ones, which can be taken out from 1 Å beyond a bond's length. If a trial's state is lower, and the atom or group that gains the moment is loose, that gets the difference back as motion, having been pulled back by too high a state. Otherwise the difference is lost. Whatever comes clear of the slab is taken out of the cell, and its energy is corrected for the rest of its way by calculating it and the slab apart. The run ends 60 fs after the last atom had 1 eV or was on its way out, or at a limit of time or steps. It goes on for up to 510 fs after the hardest collision while a halogen, or a projectile heavier than He, is driven in and most of the energy is potential, since it may then rebound. If a bond has changed, an atom other than H is over 2 Å from its place, or the slab has gained or lost an atom, it's then relaxed with its back held, which is a sudden quench.", "surface": "The slab was cut from the bulk crystal, with 7 atomic layers. The lowest 2 are held at the bulk's places. The cell is narrower than the usual one, in which the electrons converged too slowly. That should matter little, since He of this energy hardly moves W. For this impact it was thickened by 1.6 Å of its crystal. The cell is W₆₄, over 80 Å², and 11.1 Å thick. Here only 8 atoms count as its back, and the rest are free. In r²SCAN its top layer relaxed into the c(2×2) zigzag, with its atoms 0.28 Å to either side of their ideal places.", "known_errors": "This is one trajectory, and no yield or mean. The first collision changes smoothly with the aim and the energy, but what leaves and what damage stays can change wholly with a shift of a few tenths of an Å, as a real surface's vibrations would bring. The surface is undamaged, where one under a plasma is soon disordered. The electrons stay in their ground state, so an ion's neutralisation energy and any heating of the electrons are left out. Along the part of its path that lies no more than 1 Å outside the slab, Lindhard and Scharff's formula puts the projectile's loss to them at 0.8 eV (5% of its energy), which is only a rough guide for so slow an atom. The usual cells' sizes and frictions were tested with the learned potential NEP89 and a ZBL repulsion, on 780 impacts of Ar at 25 to 75 eV on 13 surfaces, against cells of about 800 to 1,500 atoms, which for the amorphous ones were wider but no deeper. The projectile's fate was the same in 97%, and the energy that it kept differed by a mean 0.4% of the impact's. Where either cell lost an atom off its top, both lost as many in about 70%. The counts of broken bonds differed by 28% of their mean. In r²SCAN this method passed our check against measured scattering and trapping of noble gases on Pt and W, which doesn't test damage or sputtering. For Xe of 4 to 14 eV on Pt(111), the 89 of 96 trajectories that left at the measured angles lost a mean 47% of their energy, against 53% measured at 800 K (Rettner, Barker and Bethune, Phys. Rev. Lett. 67, 2183 (1991), read off a later replot). Their mean error was 11% of the loss, and 34% of its larger changes, of which 94% had the right sign. That met the mark that we had set beforehand. Of He atoms of 8, 15 and 25 eV on W(100), in a narrower cell of 64 atoms with the c(2×2) reconstruction, 0 of 32, 4 of 32, 9 of 32 weren't reflected, which a thin slab and a short run overstate, against 1%, 6%, 20% measured (van Gorkum and Kornelsen, Radiat. Eff. 52, 25 (1980)). That met the mark that we had set beforehand.", "depths": "Depths count down from the host's top, which is the highest atom of its own elements in the slab at rest, outside any loose molecule, and are negative above that. Bonds are judged by distance.", "first_atoms_near_the_line_of_flight_in_r²SCAN": [{"atom": "W", "depth_Å": 0.0, "off_the_line_by_Å": 0.77, "bonded_to": "9 W", "its_shortest_bond_Å": 2.49, "Bader_charge_e": -0.11}, {"atom": "W", "depth_Å": 1.5, "off_the_line_by_Å": 1.23, "bonded_to": "13 W", "its_shortest_bond_Å": 2.49, "Bader_charge_e": 0.07}, {"atom": "W", "depth_Å": 3.1, "off_the_line_by_Å": 1.03, "bonded_to": "14 W", "its_shortest_bond_Å": 2.72, "Bader_charge_e": 0.02}, {"atom": "W", "depth_Å": 4.66, "off_the_line_by_Å": 1.2, "bonded_to": "14 W", "its_shortest_bond_Å": 2.72, "Bader_charge_e": 0.03}], "outcome_in_r²SCAN": "The He is reflected, and keeps 14.15 eV (94.3% of its energy). Nothing else leaves within 99 fs. No bond is left broken or new.", "the_trajectory_in_r²SCAN": {"fs": 99, "steps": 85, "the_projectile's_greatest_depth_Å": -0.67, "its_closest_approaches_Å": {"W": 1.19}, "what_came_clear": [{"what": "He", "through": "the top", "clear_after_fs": 36, "kinetic_energy_far_away_eV": 14.15, "degrees_from_the_normal": 29, "turned_by_degrees": 151, "cost_of_the_rest_of_its_way_when_taken_out_eV": -0.01}], "greatest_kinetic_energy_of_one_of_the_slab's_atoms_eV": {"W": {"in_the_trajectory": 0.54, "from_a_head-on_collision_of_two_free_atoms": 1.25}}, "where_the_energy_is_at_the_end_eV": {"the_motion_of_all_that_left": 14.15, "the_motion_of_all_that_stayed": 0.25, "potential_energy": 0.55, "taken_up_by_friction": 0.01, "lost_by_the_total's_error": 0.04}, "some_steps": {"columns": ["fs", "the projectile's depth, Å", "its kinetic energy, eV", "its nearest atom, Å", "the slab's kinetic energy, eV", "the potential energy, eV"], "rows": [[0.5, -3.42, 14.94, "W 3.51", 0.0, 0.03], [2.9, -2.77, 14.85, "W 2.88", 0.0, 0.12], [5.3, -2.12, 14.65, "W 2.26", 0.0, 0.32], [7.8, -1.47, 13.75, "W 1.66", 0.0, 1.21], [11.1, -0.79, 5.18, "W 1.19", 0.16, 9.76], [14.1, -0.67, 11.22, "W 1.63", 0.51, 3.25], [16.9, -0.69, 11.79, "W 2.20", 0.55, 2.67], [22.3, -0.88, 10.31, "W 1.42", 0.57, 4.12], [28.0, -1.82, 13.75, "W 1.91", 0.74, 0.5], [30.5, -2.39, 13.99, "W 2.48", 0.71, 0.29], [35.5, -3.52, 14.12, "W 3.70", 0.65, 0.19], [81.2, null, null, null, 0.21, 0.59]]}}, "the_hardest_collision": {"about": "The step with the greatest force on the projectile, before anything had left. Its potential energy counts from the slab at rest and the projectile far away, and is a single point in each method on r²SCAN's structures. ", "fs": 11.1, "depth_Å": -0.79, "nearest_atom": "W", "distance_Å": 1.19, "r²SCAN_force_eV_per_Å": 42.5, "the_projectile's_kinetic_energy_eV": 5.18, "potential_energy_eV": {"r²SCAN": 9.76, "r²SCAN+rVV10": 9.71, "PBEsol": 9.34, "RPBE": 10.11}, "the_methods'_spread": "0.77 eV, which is 5% of the impact's energy"}, "starting_structure": {"about": "36 atoms at and beneath the first contact, relaxed in r²SCAN. All places are in Cartesian Å, with x and y from the aim, and z from the host's top. The line of flight crosses x = y = 0 at z = 2.00.", "cell": [[0.0, 8.942, 0.0], [-8.942, -4.471, 0.0], [0.0, 0.0, 25.1]], "atoms": ["W 0.06 -0.77 0.00", "W -2.15 0.91 0.00", "W 2.32 0.91 0.00", "W 0.06 3.70 0.00", "W -2.15 -3.56 0.00", "W 2.32 -3.56 0.00", "W -4.41 -0.76 0.00", "W 4.53 -0.76 0.00", "W 0.07 1.23 -1.50", "W -2.16 -1.08 -1.50", "W 2.31 -1.08 -1.50", "W 0.07 -3.24 -1.50", "W -2.16 3.39 -1.50", "W 2.31 3.39 -1.50", "W -4.40 1.23 -1.50", "W 4.54 1.23 -1.50", "W 0.08 -1.03 -3.10", "W -2.15 1.18 -3.10", "W 2.32 1.18 -3.10", "W 0.08 3.44 -3.10", "W -2.15 -3.29 -3.10", "W 2.32 -3.29 -3.10", "W -4.39 -1.03 -3.10", "W 4.55 -1.03 -3.10", "W 0.08 1.20 -4.66", "W -2.15 -1.04 -4.66", "W 2.32 -1.04 -4.66", "W 0.08 -3.27 -4.66", "W -2.15 3.43 -4.66", "W 2.32 3.43 -4.66", "W -4.39 1.20 -4.66", "W 4.55 1.20 -4.66", "W 0.09 -1.04 -6.27", "W -2.15 1.20 -6.27", "W 2.32 1.20 -6.27", "W 0.09 3.43 -6.27"]}, "run_times": ["r²SCAN relaxation in VASP, 3 runs (64 atoms): 2,251 to 3,655 s each on 32 vCPUs (AMD EPYC).", "single points of a free atom or molecule in VASP, in several spin states (r²SCAN) (1 atoms): 33 s on 16 vCPUs (AMD EPYC).", "a leg of a r²SCAN trajectory in VASP (65 atoms): 7,958 s on 32 vCPUs (AMD EPYC).", "single points in VASP (r²SCAN, r²SCAN+rVV10, PBEsol, RPBE), 2 runs (64 to 65 atoms): 1,190 to 1,292 s each on 32 vCPUs (Intel Xeon).", "single points of a free atom or molecule in VASP, in several spin states (r²SCAN, r²SCAN+rVV10, PBEsol, RPBE) (1 atoms): 79 s on 16 vCPUs (AMD EPYC).", "r²SCAN single point in VASP, with Bader's charges by critic2 (64 atoms): 726 s on 32 vCPUs (Intel Xeon)."]}